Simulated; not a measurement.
{"formula": "AgZn", "space_group": "Cm", "property": "optical response and colour of a metal", "method": {"name": "r²SCAN", "program": "dft", "known_error": "In our tests on 21 metals, its reflectance near 633 nm missed the measured one by 4 percentage points in the median, but by 19 to 28 in copper, TiN and AuAl₂, and in an earlier test by 38 in VN."}, "notes": ["The spectrum is that of independent particles, without local fields or spin–orbit coupling. The free electrons' damping isn't calculated, but taken as 0.1 eV. The transitions between bands are smeared by 0.1 eV, and their lifetimes, which would smooth peaks and dips, are left out.", "A reflectance is a flat surface's at normal incidence, and the colour is that of its mirror reflection in daylight. They and ε are means over polarisations. The film is free-standing and has that mean ε, and the sunlight is AM1.5G. The sphere is far smaller than the wavelength, and a value for a range is a mean over photon energy.", "r²SCAN puts the filled d bands of Ag too high, so any transitions from them begin too low, in a true metal by some tenths of an eV.", "The lowest plasmon is taken as the first energy at which ε₁ rises through zero with an ε₂ under 2, or under 5 if that zero is sharp."], "values": {"unscreened_plasma_energy_of_free_electrons_eV": 7.74, "least_unscreened_plasma_energy_over_polarisations_eV": 6.93, "polarisation_of_plasmon_and_onset": "in the direction in which the crystal conducts best", "lowest_plasmon_eV": null, "interband_onset_eV": null, "reflectance_percent": {"450 nm": 69, "550 nm": 71, "633 nm": 74, "650 nm": 76}, "permittivity_at_633_nm": {"ε1": -16, "ε2": 15}, "interband_ε2": {"0.5 eV": 65, "0.75 eV": 46, "1 eV": 41, "1.25 eV": 25, "1.5 eV": 16, "2 eV": 14, "3 eV": 8.7, "5 eV": 3.1}, "plasmonic_quality_−ε1/ε2_at_633_nm": 1.1, "colour_CIELAB": {"L*": 88, "a*": 1, "b*": 2, "C*": 2}, "sunlight_absorbed_by_an_opaque_piece_percent": 21, "daylight_through_a_10_nm_film_percent": 25, "width_of_hyperbolic_range_eV": 0.0, "absorption_of_a_small_sphere_in_water_um2_per_um3": {"400 to 700 nm": 15, "700 to 1350 nm": 2.0}, "mean_interband_ε2_from_800_to_2500_nm": 37}, "structure": {"cell": {"a": 9.806, "b": 2.954, "c": 6.839, "beta": 109.55}, "sites": [["Ag", "2a", 0, 0, 0], ["Ag", "2a", 0.0218, 0, 0.5784], ["Ag", "2a", 0.3348, 0, 0.2289], ["Zn", "2a", 0.3191, 0, 0.6615], ["Zn", "2a", 0.6423, 0, 0.3453], ["Zn", "2a", 0.7019, 0, 0.8901]], "relaxed_in": "r²SCAN", "starting_structure": "a calculated one from the Alexandria database"}, "ground_state": {"method": "r²SCAN", "program": "dft", "energy_above_hull_meV_per_atom": 12, "magnetic_order": "none"}, "notes_on_the_results": {"notes": ["The free electrons' plasma energy is 7.74 eV (8.6 along b, 7.6 at 5° from c and 6.9 nearly perpendicular to the bc plane). The plasmon is given for light polarised in the direction in which the crystal conducts best. That polarisation's ε₁ first rises through zero at 7.99 eV, but with an ε₂ of 2.3 that is too damped to count as a plasmon. With such a loss a zero counts only if its width is under a fifth of its energy, and this one's width is more than that energy. That polarisation has no plasmon up to 21 eV.", "For light polarised in the direction in which the crystal conducts best, the ε₂ of the transitions between bands is already over 1 at 0.3 eV, the lowest energy that is looked at, so no onset is given.", "At 633 nm, depending on the polarisation, the reflectance runs from 70 to 77%, a contrast of 6 points by the unrounded values.", "The absorption of a small sphere of it in water has no strong, clear peak between 0.5 and 5 eV, but rises to 159 μm² per μm³ by 5 eV. The sphere's plasmon needs ε₁ near −3.5 and a small ε₂."]}, "run_times": {"this_property": ["r²SCAN single point with independent-particle optics (6 atoms, 675 k-points, 77 bands, k·p interpolation between the k-points): 3.0 min on 4 vCPUs (Intel Xeon)."]}}